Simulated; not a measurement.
{"material": "amorphous SiO₂/largely crystalline HfO₂ with an oxide layer of 50% Al and 50% Dy, at 3.6×10¹⁴ cations/cm²", "family": "thinner and thicker dipole layers between amorphous silica and largely crystalline hafnia", "design": {"dopant": "Al", "codopant": "Dy", "share": 50, "cations": 4}, "added_cations_1e14_per_cm2": {"Al": 1.81, "Dy": 1.81}, "method": "Learned potentials made this structure. NEP89 quenched the two films, and PET-MAD relaxed them, and then, with every mass set to 25 u, melted the middle of the stack at 5000 K, held it at 3200 K for 4.5 ps, cooled it to 1400 K in 9 ps and then to 100 K, and relaxed it. r²SCAN in our DFT code at 500 eV (PAW, Γ point, dipole correction) then relaxed it for up to 12 steps, towards 0.12 eV/Å. Atoms tagged 0 stayed where the potentials put them, and those tagged 2 moved as one body. The undoped stacks' and crystalline oxides' values were calculated beforehand in our DFT code, with the same PAW files. A threshold shift is the vacuum step of a blank, which is the same stack with a layer of HfO₂, less this stack's. The learned potential is poor for open 4f shells, so it melted Y in place of Dy, and only the DFT relaxation tells the two apart. There Dy is trivalent, with its 4f electrons held in the core, so their levels are left out of the gap. The blank's layer has as many cations as this one. What HSE06 adds to the blank is taken from a blank with eight. No cell was tested for whether bonds still join the silica to the hafnia.", "check_against_measurements": "At this dose the method failed its check. With La, Al and Y, mean shifts from the blank were 0.165 V off, where predicting no shift gives 0.166, though the three came out in the measured order. From the stack with no layer, which wasn't the check's zero, they were 0.05 V off. The measured values were interpolated or scaled from other doses, and the other elements and quantities are unchecked at this one. Measured with Al alone, in other stacks: +40 mV for each 10¹⁴/cm² (Suarez-Segovia et al., IEEE Electron Device Letters), and +0.12 V for 0.56 nm of its oxide (Zheng et al., IEEE Transactions on Electron Devices, 2022). Measured with Dy alone, in other stacks: about −0.25 V from a 1 nm cap, of which an unknown share reached the interface (Van Elshocht et al., Journal of Vacuum Science and Technology B 27, 209, 2009).", "limits": "There is no silicon channel, gate metal or fixed charge, and the layer was put at the interface by hand. The potentials have no explicit long-range electrostatics. PET-MAD's energies favour large dipoles more than r²SCAN's do, so it probably exaggerates differences between layers. The slab's free faces can set its gap. The melt's height is fixed by an assumed volume for each oxide, which the added thickness mostly repeats.", "note": "This is one small glass. Its step scatters from glass to glass by 0.6 to 1.2 V, depending on the layer, so only the mean of many is a prediction. A state's shares are as our DFT code divides it among the atoms, and another division would give other shares.", "caution": "Some of these results are doubtful; see the notes after them.", "zero_of_the_shifts": "The blank only adds HfO₂ to HfO₂, which should shift nothing, yet its vacuum step lies 0.21 ± 0.05 V from that of the stack with no layer, for an unknown cause. So the zero of these shifts is unsure by about that much, and those from the blank were mostly more negative than the measured ones. This layer's mean shift is negative from the blank and positive from the stack with no layer, so the calculation doesn't show which way it moves a threshold.", "threshold_shift_of_all_cells_V": {"mean": -0.112, "standard_error": 0.088, "cells": 124, "mean_from_the_stack_with_no_layer": 0.103}, "r2SCAN": {"vacuum_step_hafnia_less_silica_eV": -3.035, "slab_gap_eV": 1.171, "highest_filled_state_shares": {"O": 0.92, "Si": 0.08, "Hf": 0.0, "Dy": 0.0, "Al": 0.0}, "lowest_empty_state_shares": {"O": 0.39, "Si": 0.0, "Hf": 0.61, "Dy": 0.0, "Al": 0.0}, "threshold_shift_V": 1.374, "largest_force_left_eV_per_angstrom": 0.107, "dopants": {"Al": {"effective_coordination_number": 4.72, "oxygen_bond_angstrom": 1.86, "share_of_its_oxygens_on_Si": 0.5, "share_of_its_oxygens_on_Hf": 0.7}, "Dy": {"effective_coordination_number": 5.32, "oxygen_bond_angstrom": 2.244, "share_of_its_oxygens_on_Si": 0.64, "share_of_its_oxygens_on_Hf": 0.64}}, "Si_O_Si_bridges": 38, "oxygens_on_one_Si": 19, "O_O_bonds": 0}, "structure_from_the_learned_potentials": {"cell_angstrom": [10.5, 10.5, 28.0], "elements": "O Si O O O O Si O O O Si O O O Si O O Si O Si O Si O O O Si O Si Si O Si Si O O O O Si O O O O O Si O O O O O Si Si Si Si O O O O O O O O Si O O Si Si Si O O Si O Si O O Hf O Hf Hf Hf Hf O Hf O Hf Hf O O Hf O Hf O Hf O Hf O O Hf O O O Hf O Hf O O O O O O O O O O Hf O O O O O O O O O O O Hf Hf Hf O Hf O O Hf O O O O Hf O Hf O Hf O O O O Dy Dy Al Al O O O O O", "tags": "0101000010011010010001010111010000100011110111101101010110111110100100111122112212211212121122221111122122211221212221111222122111121211122221211111111111", "positions_angstrom": [[2.121, 7.28, 5.4], [6.664, 9.492, 9.856], [10.264, 1.556, 8.135], [0.92, 5.75, 15.85], [2.691, 8.242, 7.889], [8.355, 8.876, 6.954], [4.831, 10.38, 6.284], [0.05, 10.174, 6.174], [6.896, 0.509, 9.696], [6.27, 8.581, 8.522], [0.687, 0.964, 6.911], [2.156, 8.782, 11.917], [1.401, 2.479, 10.075], [10.127, 7.461, 5.771], [2.205, 7.272, 11.428], [0.096, 8.623, 8.187], [5.405, 4.219, 6.55], [5.92, 5.095, 10.192], [1.073, 3.748, 7.74], [0.381, 2.865, 8.894], [3.674, 9.359, 5.705], [2.335, 1.648, 11.056], [3.021, 3.514, 5.877], [7.998, 7.424, 12.898], [0.8, 4.905, 5.416], [7.421, 6.709, 14.236], [4.802, 7.59, 13.125], [8.846, 4.489, 10.765], [0.868, 6.426, 5.984], [7.29, 4.288, 10.236], [1.425, 3.586, 6.164], [3.498, 0.993, 8.506], [4.831, 1.484, 5.81], [4.603, 10.494, 7.876], [7.953, 8.622, 10.519], [6.742, 6.724, 6.793], [9.913, 8.779, 6.725], [4.023, 2.496, 8.108], [3.323, 0.799, 10.108], [3.112, 4.454, 16.681], [9.144, 4.115, 12.286], [8.581, 6.206, 15.252], [6.857, 8.356, 7.036], [4.791, 4.375, 11.066], [1.94, 6.362, 12.794], [1.564, 0.918, 12.277], [6.298, 6.581, 11.055], [1.055, 6.288, 7.602], [0.842, 5.831, 17.469], [4.836, 7.863, 14.736], [1.317, 7.613, 8.492], [7.954, 7.246, 11.286], [0.813, 2.128, 5.762], [8.945, 6.152, 10.688], [2.126, 0.716, 7.654], [3.73, 6.935, 10.888], [6.412, 7.677, 15.119], [6.137, 9.443, 6.04], [3.093, 2.728, 12.049], [1.337, 7.14, 10.055], [5.003, 7.651, 11.524], [9.757, 3.775, 9.64], [3.919, 6.714, 15.503], [5.452, 5.758, 7.163], [9.821, 0.793, 14.969], [3.242, 7.932, 6.372], [4.287, 6.706, 6.556], [5.455, 9.062, 10.973], [4.372, 2.923, 6.565], [5.309, 5.519, 8.77], [4.456, 3.545, 12.399], [6.681, 5.35, 13.83], [7.768, 2.906, 15.079], [8.047, 5.702, 17.186], [2.585, 3.426, 20.579], [4.335, 4.84, 21.065], [2.436, 5.408, 14.504], [9.482, 3.006, 18.365], [4.334, 10.087, 21.078], [6.089, 5.952, 20.784], [6.073, 8.918, 18.397], [9.584, 3.422, 20.583], [0.834, 4.837, 21.065], [2.828, 8.566, 18.524], [2.378, 1.727, 16.854], [2.584, 0.7, 20.782], [9.32, 8.509, 18.522], [4.334, 8.713, 22.55], [0.815, 0.322, 17.308], [7.831, 3.464, 22.538], [3.996, 0.672, 16.167], [6.219, 4.735, 16.802], [9.586, 2.171, 22.167], [2.584, 8.674, 20.595], [4.331, 3.468, 22.536], [0.836, 10.085, 21.078], [5.681, 2.715, 12.999], [7.812, 9.834, 19.015], [2.572, 9.715, 16.934], [5.997, 3.704, 14.712], [9.72, 9.571, 17.041], [7.837, 4.838, 21.068], [0.834, 6.272, 22.596], [5.971, 10.24, 16.864], [4.335, 1.029, 22.595], [6.082, 3.427, 20.581], [6.082, 8.675, 20.595], [4.33, 4.787, 18.878], [7.874, 4.579, 18.946], [0.835, 1.028, 22.597], [0.838, 3.466, 22.536], [0.896, 9.515, 18.947], [2.585, 7.419, 22.174], [4.43, 2.184, 18.353], [7.84, 6.271, 22.598], [9.584, 0.694, 20.787], [6.087, 0.7, 20.784], [4.604, 7.477, 18.008], [8.344, 0.203, 14.789], [5.498, 2.041, 15.886], [2.195, 6.707, 17.891], [9.586, 5.95, 20.78], [9.583, 8.671, 20.593], [4.335, 6.273, 22.594], [5.949, 3.44, 18.451], [7.833, 10.085, 21.08], [6.085, 2.176, 22.165], [9.43, 4.238, 16.845], [2.647, 3.158, 18.242], [7.592, 2.157, 18.049], [9.991, 6.653, 17.896], [2.586, 2.176, 22.164], [1.399, 3.815, 14.048], [2.584, 5.952, 20.78], [4.197, 9.349, 14.91], [3.01, 1.211, 14.455], [7.363, 1.168, 16.24], [7.835, 1.026, 22.6], [9.586, 7.418, 22.174], [0.835, 8.713, 22.55], [6.087, 7.421, 22.176], [4.329, 9.835, 19.016], [7.83, 8.712, 22.552], [7.544, 7.476, 18.021], [0.618, 10.323, 15.1], [2.261, 9.75, 13.721], [9.603, 4.063, 14.37], [1.676, 2.145, 13.646], [3.913, 5.92, 17.387], [10.354, 1.946, 13.984], [0.916, 4.572, 18.59], [0.683, 1.938, 18.64], [4.085, 4.434, 13.742], [9.684, 1.542, 16.506]]}, "structure_after_r2SCAN": {"cell_angstrom": [10.5, 10.5, 28.0], "elements": "O Si O O O O Si O O O Si O O O Si O O Si O Si O Si O O O Si O Si Si O Si Si O O O O Si O O O O O Si O O O O O Si Si Si Si O O O O O O O O Si O O Si Si Si O O Si O Si O O Hf O Hf Hf Hf Hf O Hf O Hf Hf O O Hf O Hf O Hf O Hf O O Hf O O O Hf O Hf O O O O O O O O O O Hf O O O O O O O O O O O Hf Hf Hf O Hf O O Hf O O O O Hf O Hf O Hf O O O O Dy Dy Al Al O O O O O", "tags": "0101000010011010010001010111010000100011110111101101010110111110100100111122112212211212121122221111122122211221212221111222122111121211122221211111111111", "positions_angstrom": [[2.121, 7.28, 5.4], [6.687, 9.691, 9.708], [10.264, 1.556, 8.135], [1.083, 6.059, 15.579], [2.691, 8.242, 7.889], [8.355, 8.876, 6.954], [4.831, 10.38, 6.284], [0.05, 10.174, 6.174], [6.854, 0.686, 9.472], [6.27, 8.581, 8.522], [0.687, 0.964, 6.911], [2.126, 8.662, 12.062], [1.388, 2.45, 10.084], [10.127, 7.461, 5.771], [2.274, 7.241, 11.368], [0.096, 8.623, 8.187], [5.405, 4.219, 6.55], [5.978, 5.186, 10.174], [1.073, 3.748, 7.74], [0.381, 2.865, 8.894], [3.674, 9.359, 5.705], [2.394, 1.655, 11.008], [3.021, 3.514, 5.877], [8.161, 7.591, 12.608], [0.8, 4.905, 5.416], [7.591, 6.846, 13.909], [4.889, 7.7, 12.945], [8.914, 4.682, 10.65], [0.868, 6.426, 5.984], [7.334, 4.37, 10.28], [1.425, 3.586, 6.164], [3.498, 0.993, 8.506], [4.831, 1.484, 5.81], [4.603, 10.494, 7.876], [8.023, 8.851, 10.331], [6.742, 6.724, 6.793], [9.913, 8.779, 6.725], [4.023, 2.496, 8.108], [3.385, 0.799, 10.103], [3.252, 4.722, 16.479], [9.303, 4.543, 12.19], [8.767, 6.372, 14.914], [6.857, 8.356, 7.036], [4.828, 4.515, 11.062], [2.1, 6.156, 12.592], [1.771, 0.868, 12.257], [6.365, 6.742, 10.88], [1.055, 6.288, 7.602], [0.985, 6.165, 17.188], [5.049, 8.003, 14.523], [1.317, 7.613, 8.492], [8.032, 7.432, 10.995], [0.813, 2.128, 5.762], [8.953, 6.317, 10.324], [2.126, 0.716, 7.654], [3.786, 7.108, 10.727], [6.628, 7.804, 14.867], [6.137, 9.443, 6.04], [3.115, 2.814, 11.986], [1.343, 7.153, 10.047], [5.074, 7.81, 11.338], [9.784, 3.815, 9.615], [4.113, 6.877, 15.304], [5.452, 5.758, 7.163], [9.974, 1.142, 14.538], [3.242, 7.932, 6.372], [4.287, 6.706, 6.556], [5.532, 9.245, 10.891], [4.372, 2.923, 6.565], [5.309, 5.519, 8.77], [4.539, 3.566, 12.311], [6.767, 5.529, 13.535], [7.981, 3.12, 14.823], [8.186, 6.045, 16.856], [2.75, 3.78, 20.229], [4.5, 5.194, 20.715], [2.638, 5.47, 14.384], [9.664, 3.392, 18.085], [4.499, 10.442, 20.728], [6.254, 6.306, 20.434], [6.24, 9.21, 18.077], [9.748, 3.777, 20.233], [0.999, 5.192, 20.715], [2.97, 8.894, 18.158], [2.704, 1.919, 16.701], [2.749, 1.054, 20.432], [9.484, 8.89, 18.171], [4.498, 9.068, 22.2], [0.984, 0.698, 16.941], [7.996, 3.819, 22.188], [4.273, 0.852, 15.947], [6.417, 5.033, 16.458], [9.75, 2.526, 21.817], [2.749, 9.028, 20.245], [4.496, 3.822, 22.186], [1.001, 10.44, 20.728], [5.788, 2.739, 12.868], [7.956, 10.173, 18.694], [2.653, 9.921, 16.493], [6.204, 3.884, 14.482], [9.758, 10.069, 16.743], [8.002, 5.192, 20.718], [0.999, 6.626, 22.246], [6.236, 10.496, 16.536], [4.5, 1.383, 22.245], [6.247, 3.782, 20.231], [6.247, 9.03, 20.245], [4.564, 5.15, 18.564], [8.022, 4.933, 18.612], [1.0, 1.382, 22.247], [1.002, 3.821, 22.186], [1.054, 9.872, 18.58], [2.75, 7.773, 21.824], [4.574, 2.548, 18.334], [8.005, 6.626, 22.248], [9.749, 1.049, 20.437], [6.252, 1.055, 20.434], [4.752, 7.805, 17.712], [8.527, 0.478, 14.473], [5.737, 2.395, 15.923], [2.357, 7.014, 17.609], [9.751, 6.304, 20.43], [9.748, 9.026, 20.243], [4.5, 6.628, 22.244], [6.121, 3.694, 18.066], [7.998, 10.44, 20.73], [6.25, 2.53, 21.815], [9.615, 4.612, 16.578], [2.814, 3.438, 18.011], [7.854, 2.457, 17.808], [10.16, 7.045, 17.561], [2.75, 2.531, 21.814], [1.626, 3.804, 14.227], [2.748, 6.307, 20.43], [4.487, 9.498, 14.759], [3.313, 1.354, 14.292], [7.662, 1.422, 16.013], [8.0, 1.381, 22.25], [9.751, 7.773, 21.824], [1.0, 9.068, 22.2], [6.252, 7.775, 21.826], [4.466, 10.196, 18.608], [7.995, 9.066, 22.202], [7.723, 7.823, 17.694], [0.809, 10.747, 14.811], [2.466, 9.81, 13.718], [9.872, 4.284, 14.21], [1.888, 2.23, 13.515], [4.069, 6.224, 17.121], [10.476, 2.206, 13.465], [1.041, 4.939, 18.342], [0.849, 2.298, 18.296], [4.242, 4.442, 13.679], [9.935, 1.969, 16.058]]}, "notes_on_the_results": {"known_limit": "Where our DFT code holds a lanthanide's 4f shell in the core, it uses pslibrary's PAW files with an added f projector. That projector was set by agreement with VASP, so a repeat in VASP isn't wholly independent. "}, "run_times": ["melt and quench of 2 cells with the learned potential PET-MAD, 64 runs (154 atoms): 1,965 to 4,939 s each on 4 vCPUs (AMD EPYC, Intel Xeon).", "r²SCAN relaxation in our DFT code, 126 runs (154 atoms): 100 to 594 s each on 16 vCPUs (AMD EPYC, Intel Xeon).", "HSE06 single point in our DFT code, 4 runs (154 atoms): 413 to 609 s each on 16 vCPUs (AMD EPYC)."]}